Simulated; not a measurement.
{"formula": "HfPdAu", "space_group": "I4mm", "property": "plasma frequency and Fermi velocity", "method": {"name": "r²SCAN", "program": "The DFT code and BoltzTraP2 26.3.1", "known_error": "In our tests on 28 metals, its plasma frequencies missed the measured ones by 13% in the median and were mostly too high, most of all in the magnets Fe and FeSn, at 1.7 and 2.6 times the measured."}, "notes": ["BoltzTraP2 interpolated the bands from 338 irreducible k-points. The sums over the Fermi surface are at 300 K, without spin–orbit coupling. The plasma frequency is Drude's, unscreened. All electrons are taken to have one mean free path λ, which isn't calculated. Correlations that make electrons heavier are left out."], "values": {"plasma_frequency_eV": 4.59, "rms_fermi_velocity_1e5_m_per_s": 6.57, "resistivity_times_mean_free_path_1e-16_ohm_m2": 16.0, "lowest_plasma_frequency_eV": 4.07, "highest_plasma_frequency_eV": 4.83, "resistivity_times_mean_free_path_along_best_axis_1e-16_ohm_m2": 14.9, "resistivity_times_mean_free_path_along_worst_axis_1e-16_ohm_m2": 18.8}, "structure": {"cell": {"a": 3.486, "c": 8.656}, "sites": [["Hf", "2a", 0, 0, 0], ["Pd", "2a", 0, 0, 0.3412], ["Au", "2a", 0, 0, 0.668]], "relaxed_in": "r²SCAN", "starting_structure": "a calculated one from the Open Quantum Materials Database"}, "ground_state": {"method": "r²SCAN", "program": "dft", "energy_above_hull_meV_per_atom": 0, "magnetic_order": "none"}, "notes_on_the_results": {"notes": ["The plasma frequency is 4.83 eV in the ab plane and 4.07 along c, with a root mean square of 4.59. On their own k-mesh, these sums have 0.33 states per eV and atom at the Fermi level.", "The resistivity times λ is 14.9 × 10⁻¹⁶ Ω m² in the ab plane and 18.8 along c, with a harmonic mean of 16.0."]}, "run_times": {"this_property": ["r²SCAN single point with band energies, 3 runs (3 atoms, 864 k-points): from 12 s (bands at 153 k-points) to 18 s (bands at 320 k-points) on 4 vCPUs (AMD EPYC), summing to 46 s.", "BoltzTraP2, band interpolation and Boltzmann transport, 2 runs (3 atoms, 1 band): 5 s (338 irreducible k-points) and 6 s (153 irreducible k-points) on 4 vCPUs (AMD EPYC).", "Together these used 3.8 vCPU-minutes."]}}